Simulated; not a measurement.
{"formula": "Bi4SnS7", "space_group": "P2_1/m", "property": "refractive index and optical absorption", "method": {"name": "r²SCAN+rVV10 by independent particles, moved to HSE06's gap, without excitons, local fields, phonons or spin–orbit coupling", "program": "dft", "known_error": "In our tests on 54 crystals with direct gaps over 1.2 eV, it missed the refractive index measured below the gap by 3% on average, while Abbe numbers were about a quarter too high, and absorption near the edge was often only half the measured."}, "notes": ["Local fields would lower the index and the absorption most for light polarised perpendicular to its layers. In our tests on four layered semiconductors, that index less the one within the layers was 0.2 to 0.6 too high, so a large birefringence may be half the real one, and a small one many times too small or of the wrong sign. If p, d or f levels of Bi form a band edge, spin–orbit coupling mixes them, which can brighten a weak or forbidden transition, though not one that parity forbids, and can shrink the spread between polarisations.", "The onsets share the error of HSE06's gap. In our tests on 56 compounds of Tl, Pb or Bi, HSE06 without spin–orbit coupling missed the measured gap by 0.5 eV on average, and was usually too wide.", "Coordinates of k are in the reciprocal axes of the conventional cell.", "The remaining notes are on the crystal's structure and ground state.", "The ground state's two gaps alone don't show whether spin–orbit coupling has inverted the bands.", "Without spin–orbit coupling, the gap in r²SCAN+rVV10 of a compound of Pb, Bi or Po can be far wider than the real one, as it is in PbTe and Bi₂Te₃.", "With spin–orbit coupling a gap in r²SCAN+rVV10 is usually too narrow, unless the bands are inverted, so it needn't be nearer the real one than the gap without."], "caution": "Some of these results are doubtful; see the notes after them.", "values": {"refractive_index_at_long_wavelengths": 3.45, "electronic_permittivity": 11.9, "refractive_index_at_589_nm": 4.24, "refractive_index_at_589_nm_by_polarisation": {"at 25° from c": 3.85, "along b": 4.38, "at 11° from a": 4.45}, "birefringence_at_long_wavelengths": 0.357, "birefringence_at_589_nm": 0.594, "abbe_number": null, "onset_of_direct_absorption_at_1_per_μm_eV": 1.7, "onset_above_band_gap_eV": 0.52, "onset_of_direct_absorption_at_10_per_μm_eV": 2.32, "direct_absorption_at_589_nm_per_μm": 5.2, "efficiency_of_an_ideal_solar_cell_0.5_μm_thick_by_direct_absorption_percent": 19.6}, "structure": {"cell": {"a": 11.091, "b": 4.001, "c": 14.211, "beta": 104.75}, "sites": [["Bi", "2e", 0.0599, 0.25, 0.1145], ["Bi", "2e", 0.3306, 0.25, 0.5128], ["Bi", "2e", 0.3381, 0.25, 0.9486], ["Bi", "2e", 0.921, 0.25, 0.3683], ["Sn", "2e", 0.6111, 0.25, 0.7754], ["S", "2e", 0.0547, 0.25, 0.8218], ["S", "2e", 0.2396, 0.25, 0.2657], ["S", "2e", 0.252, 0.25, 0.6781], ["S", "2e", 0.5255, 0.25, 0.3992], ["S", "2e", 0.5179, 0.25, 0.1122], ["S", "2e", 0.7676, 0.25, 0.9565], ["S", "2e", 0.8853, 0.25, 0.5415]], "relaxed_in": "r²SCAN+rVV10", "starting_structure": "a guess, made by putting other elements into another crystal's structure, and relaxing or resizing it with learned potentials"}, "ground_state": {"method": "r²SCAN+rVV10", "program": "dft", "energy_above_hull_meV_per_atom": 26, "magnetic_order": "none"}, "notes_on_the_results": {"notes": ["Every transition is moved up by 0.34 eV, which makes the least direct gap 1.35 eV, as in HSE06. The band gap in HSE06 is 1.17 eV, and without phonons nothing is absorbed between the two.", "The transition across r²SCAN+rVV10's least direct gap, at a point near k = (0.3, 0, −0.2), is weak: its Kane energy 2|p|²/m is 0.08 eV, as a mean over polarisations. The first transition at that point whose mean Kane energy is 1 eV or more lies 0.97 eV higher.", "Direct absorption that is under 1 per μm, but can still matter in a thick piece, begins at the least direct gap of 1.35 eV.", "Some polarisation reaches 1 per μm at 1.64 eV, and at 1.81 eV all of them do, a spread of 0.17 eV. The first polarisation lies at 32° from a and the last at 16° from c, 89° apart. In between, the strongest absorption falls back to 2.0 per μm, at 1.78 eV.", "Up to 8 eV, the mean ε₂, smoothed by 0.1 eV, has a peak of 23 at 3.8 eV.", "Light of 589 nm lies above the direct gap, so the index there is the real part of a complex one, which we haven't tested and which can change fast with the wavelength. The mean index rises by 0.4828 from 656 to 486 nm, for an Abbe number of 6.7, which doesn't count, since the crystal absorbs at or near those wavelengths.", "Sunlight (AM1.5G) offers 41.4 mA/cm² above the band gap of 1.17 eV, of which a film 500 nm thick on a mirror, with no reflection at its front, absorbs 24.7 by direct transitions. With only the radiative loss of a perfect absorber with that gap, a film's efficiency would be 19.6%.", "Spin–orbit coupling, which is left out, narrows the least direct gap by 0.39 eV, and may move the onsets by as much. The absorption at 589 nm could then be much stronger. A solar cell's efficiency could be far from this one."]}, "run_times": {"this_property": ["HSE06 single point with band energies (24 atoms, 30 k-points, bands at 6 k-points): 34 s on 32 vCPUs (AMD EPYC).", "r²SCAN+rVV10 single point with independent-particle optics (24 atoms, 60 k-points, 30-point k-mesh for the optics, 227 bands, k·p interpolation between the k-points): 45 s on 16 vCPUs (Intel Xeon).", "r²SCAN+rVV10 single point with independent-particle optics (24 atoms, 60 k-points, 1 k-point for the optics, 36 empty bands): 25 s on 16 vCPUs (AMD EPYC).", "Together these used 37 vCPU-minutes."]}}